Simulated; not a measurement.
{"formula": "CuScS2", "space_group": "P3m1", "property": "point defect", "of": {"defect": "interstitial S"}, "method": {"name": "HSE06 supercell at one k-point, with the atoms held where r²SCAN left them after a search in PBEsol, and corrected for its size", "program": "VASP 6.6.1, with our DFT code for the band gap and the permittivities, and pydefect 0.10.1 for the correction", "known_error": "This sort of defect wasn't checked systematically, but donors' levels deeper than 0.1 eV were 0.3 eV from measured ones on average, and anion vacancies' 0.5 eV."}, "notes": ["Charges from 0 to −2 were calculated, in a supercell of 48 atoms whose images lie 9.6 Å apart. There, at one mean-value k-point, away from Γ, VASP relaxed nine defect structures with PBEsol, and then, with r²SCAN, the best at each charge that the defect held. A relaxation stops, often at its first step in the second functional, once it is predicted to gain under 4 meV more in the first or 8 meV in the second, and that gain is counted. One that runs out of steps may have up to 50 meV left. The size correction (after Kumagai and Oba) uses a static permittivity of 12 to 21 by axis.", "Only its likeliest places were calculated, so a lower one may have been missed. Only the nearest neighbours are listed, so longer bonds may be left out.", "The remaining notes are on the crystal's structure and ground state.", "r²SCAN puts Cu's and Ag's filled d levels too high, so such a compound's gap is typically 0.6 to 1.1 eV too narrow, and can close."], "caution": "Some of these results are doubtful; see the notes after them.", "structure": {"cell": {"a": 3.735, "c": 5.997}, "sites": [["Cu", "1a", 0, 0, 0], ["Sc", "1b", "1/3", "2/3", 0.3989], ["S", "1a", 0, 0, 0.6232], ["S", "1c", "2/3", "1/3", 0.1401]], "relaxed_in": "r²SCAN", "starting_structure": "a measured one from the Crystallography Open Database"}, "values": {"host_band_gap_eV": 1.89, "stable_charges": [0, -2], "further_charges_may_be_stable": true, "transition_levels": [{"charges": "0/-2", "above_valence_band_eV": 1.61, "below_conduction_band_eV": 0.29}]}, "ground_state": {"method": "r²SCAN", "program": "our DFT code", "energy_above_hull_meV_per_atom": 0, "magnetic_order": "none"}, "notes_on_the_results": {"notes": ["VASP then ran HSE06 on three of the defect's structures and on the perfect cell, with the atoms held. Those are the states that were stable in r²SCAN or might become so, and the hybrid hasn't tested any other charge. The valence-band top is the perfect cell's highest level, moved by r²SCAN's step from its k-point to the true top, and the gap of 1.9 eV is HSE06's by our DFT code.", "As the Fermi level rises through the gap, the defect's charge goes from 0 to −2. (0/−2) lies 1.61 eV above the valence-band top and 0.29 eV below the conduction-band bottom. It takes more than one electron at once (negative U), and there the charge −1 lies 0.68 eV higher. No positive state was found to be stable in the gap.", "Counting from the valence-band top, the study from r²SCAN's energies, in the same gap, has (0/−2) at 1.63 eV.", "At a charge of −2, it has 3 Sc at 2.42 Å and 4 S at 2.66 to 2.94 Å. At a charge of 0, it has 1 S at 2.06 Å and 1 Sc at 2.45 Å, and one S atom has moved 1.1 Å away from it.", "No run was made at a positive charge, since the search stops where PBEsol shows no level of the defect's own for more holes, so such a state isn't ruled out. That near the conduction-band bottom, and at so high a charge, (0/−2) may not lie in the gap at all, given the error of the correction for the cell's size."]}, "run_times": {"this_property": ["Our DFT code, r²SCAN single point (4 atoms, 144 k-points): 5 s on 4 vCPUs (AMD EPYC).", "Our DFT code, HSE06 single point with band energies (4 atoms, 243 k-points, bands at 2 k-points): 26 s on 16 vCPUs (AMD EPYC).", "Our DFT code, r²SCAN single point with band energies (4 atoms, 288 k-points, bands at 4 k-points): 6 s on 4 vCPUs (AMD EPYC).", "Our DFT code, r²SCAN DFPT Γ-point phonons, permittivity and Born charges with their ground state (4 atoms, 243 k-points, further k-points of its own for the field's response): 38 s on 4 vCPUs (AMD EPYC).", "pydefect, finite-size charge corrections, 8 runs: 2 to 3 s each on 4 vCPUs (AMD EPYC), summing to 20 s.", "Its runs, timed or not, include those on the perfect crystal, and the semilocal search for the defect's structures."]}}